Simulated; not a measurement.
{"formula": "NaSc2UO6", "space_group": "R3", "property": "relaxed structure and formation energy", "method": {"name": "r²SCAN+U (U = 1 eV on uranium)", "program": "dft", "known_error": "On oxides and halides of Ce and uranium in our tests, it missed measured formation enthalpies by 0.04 eV per atom on average."}, "notes": ["A learned potential took the relaxation's first steps, and DFT finished it. No distortion of lower symmetry was looked for, except any that an order of spins or orbitals brings, so the crystal may be unstable against one.", "The values with spin–orbit coupling rest on a further run, with no atom moved and the spins started along c. All the others leave it out.", "The hull is built from a list of measured and predicted phases of these elements, in the same method. Most of those were relaxed by a learned potential and then loosely by DFT, which in a few left the potential's cell as it was.", "The energies of the metals with a U, and of O₂, F₂ and Cl₂, each have a shift that is fitted to measured formation enthalpies.", "A label such as Sc1 counts that element's sites, in the structure's order.", "Our list of phases has no other structure of this formula, so none was compared.", "The moments on uranium are the spins alone, without the orbital moment, which opposes the spin and is usually as large or larger. The real moments on uranium, and their order, may be quite different, or they may vanish.", "Uranium has no stable isotope, so this crystal is radioactive.", "The formation energy isn't corrected for spin–orbit coupling.", "In our tests on UO₂, CeO₂ and CeF₃, the gap in r²SCAN+U was about 1 to 3 eV too narrow (against the measured gaps in Chen and Kaltsoyannis, J. Phys. Chem. C 126, 11426, 2022; Lukens et al., Chemical Science, 2023; and Itoh et al., Journal of Luminescence, 2009).", "With spin–orbit coupling a gap in r²SCAN+U is usually too narrow, so it needn't be nearer the real one than the gap without.", "r²SCAN+U can choose the wrong magnetic order, or give one to a crystal that really has none."], "caution": "Some of these results are doubtful; see the notes after them.", "structure": {"cell": {"a": 5.573, "c": 14.515}, "sites": [["Na", "3a", 0, 0, 0], ["Sc", "3a", 0, 0, 0.2193], ["Sc", "3a", 0, 0, 0.7277], ["U", "3a", 0, 0, 0.5165], ["O", "9b", 0.034, 0.343, 0.7936], ["O", "9b", 0.0844, 0.7217, 0.2846]], "relaxed_in": "r²SCAN+U (U = 1 eV on uranium)", "before_relaxation": {"source": "a calculated one from the Alexandria database", "space_group": "R3", "cell": {"a": 5.613, "c": 14.684}, "sites": [["Na", "3a", 0, 0, 0], ["Sc", "3a", 0, 0, 0.2196], ["Sc", "3a", 0, 0, 0.7292], ["U", "3a", 0, 0, 0.5188], ["O", "9b", 0.03, 0.3415, 0.7945], ["O", "9b", 0.0846, 0.7222, 0.2849]]}}, "values": {"formation_energy_eV_per_atom": -3.454, "energy_above_hull_meV_per_atom": 78, "band_gap_eV": 2.48, "gap_is_direct": false, "least_direct_gap_eV": 2.51, "density_g_per_cm3": 5.7, "volume_Å3_per_atom": 13.01, "magnetic_order": "ferromagnetic", "kind_of_order_is_decided_in_this_method": true, "net_moment_μB_per_formula_unit": 1.0, "band_gap_with_spin_orbit_eV": 2.22, "dimensions_of_bonding": 3, "is_polar": true, "nearest_neighbours_Å": {"Sc–O": 2.06, "U–O": 2.15, "Na–O": 2.36}, "neighbours": {"Na": "6 O (3 at 2.36 and 3 at 2.53 Å) [NaO₆ octahedron, angles 73 to 111°]", "Sc1": "6 O (3 at 2.06 and 3 at 2.20 Å) [ScO₆ octahedron, angles 81 to 101°]", "Sc2": "6 O (3 at 2.06 and 3 at 2.23 Å) [ScO₆ octahedron, angles 75 to 100°]", "U": "6 O (3 at 2.15 and 3 at 2.18 Å) [UO₆ octahedron, angles 78 to 107°]", "O1": "2 Sc at 2.06 and 2.20 Å, 1 U at 2.18 Å and 1 Na at 2.53 Å", "O2": "2 Sc at 2.06 and 2.23 Å, 1 U at 2.15 Å and 1 Na at 2.36 Å"}, "shortest_distances_of_other_pairs_Å": {"Sc–U": 3.06, "Na–Sc": 3.18, "Na–U": 3.89, "Sc–Sc": 3.95}, "lowest_mixture_of_other_formulas": [{"formula": "Sc2O3", "space_group": "Ia-3", "share_of_atoms": 0.5, "formation_energy_eV_per_atom": -3.946, "structure_is_from": "the Materials Project"}, {"formula": "NaUO3", "space_group": "Pnma", "share_of_atoms": 0.5, "formation_energy_eV_per_atom": -3.117, "structure_is_from": "the Materials Project"}], "energy_above_that_mixture_meV_per_atom": 78}, "notes_on_the_results": {"notes": ["Through its 6 O, Na shares a face with 1 Sc, edges with 3 Sc, and corners with 3 Sc and 6 U. Through its 6 O, Sc1 shares a face with 1 Na, edges with 3 U, and corners with 3 Na and 6 Sc (Sc–O–Sc 136 to 145°). Through its 6 O, Sc2 shares a face with 1 U, edges with 3 Na, and corners with 6 Sc (Sc–O–Sc 136 to 145°) and 3 U. Through its 6 O, U shares a face with 1 Sc, edges with 3 Sc, and corners with 6 Na and 3 Sc.", "The formation energy is relative to bcc Na, hcp Sc (ferromagnetic in r²SCAN, unlike the real metal; the moments lower that metal by about 40 meV per Sc atom), uranium's fitted energy and O₂'s fitted energy.", "Occupations of the f shells' natural orbitals, out of 1 for each spin, with U = 1 eV on uranium: U, majority 0.99, 0.23, 0.22 × 2, 0.08 × 3 and minority 0.17, 0.16 × 2, 0.08 × 3, 0.02. These 5f orbitals are found without spin–orbit coupling, which would mix them, so the real states are combinations of them.", "The electrons with a U may settle in several states, and this is the lowest that a search found in this cell.", "The band gap is indirect, from a point near k = (0.3, 0.4, 0.5) to a point near k = (0.38, −0.23, 0.69). Both edges of the gap belong to the majority spin. The least direct gap within one spin lies at a point near k = (0.42, −0.24, 0.88). Here k is in the reciprocal axes of the conventional cell."]}, "run_times": {"relaxation_and_ground_state": ["The learned potential PET-OMat, first guess at the structure, which DFT may not use (10 atoms): 9 s on 4 vCPUs (AMD EPYC).", "r²SCAN+U single point, 7 runs: from 7 s (10 atoms, 4×4×4 k-mesh, light settings) to 38 s (10 atoms, 4×4×4 k-mesh, spin-polarised) on 4 vCPUs, summing to 2.0 min.", "r²SCAN+U single point, 7 runs (spin-polarised): from 18 s (20 atoms, 32 k-points, light settings) to 8.2 min (40 atoms, 100 k-points) on 16 vCPUs (Intel Xeon), summing to 12 min.", "r²SCAN+U search for the lowest filling of the orbitals, 2 runs (10 atoms, 25 k-points, spin-polarised, light settings): 11 to 16 s each on 4 vCPUs (Intel Xeon).", "r²SCAN+U relaxation (10 atoms, 4×4×4 k-mesh, spin-polarised, 9 steps): 2.7 min on 4 vCPUs (Intel Xeon).", "r²SCAN+U single point with band energies, 2 runs (10 atoms, 400 k-points, spin-polarised): 35 s (bands at 39 k-points) and 42 s (bands at 91 k-points) on 16 vCPUs (Intel Xeon).", "r²SCAN+U single point with band energies (10 atoms, 4×4×4 k-mesh, bands at 18 k-points, spin-polarised): 33 s on 4 vCPUs (Intel Xeon).", "r²SCAN+U+SOC single point with band energies, 2 runs (10 atoms, 4×4×4 k-mesh): 60 s (bands at 18 k-points) and 3.4 min (with a search for the band edges over many further k-points) on 16 vCPUs (Intel Xeon).", "Together these used 5.2 vCPU-hours."]}}